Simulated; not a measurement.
{"formula": "Na2NiPtO4", "space_group": "P2/m", "property": "refractive index and optical absorption", "method": {"name": "r²SCAN+U by independent particles, moved to HSE06's gap, without excitons, local fields, phonons or spin–orbit coupling", "program": "dft", "known_error": "We have no test on magnets, and in our tests on 54 other crystals with direct gaps over 1.2 eV, it missed the refractive index measured below the gap by 3% on average."}, "notes": ["In a magnet one shift for all transitions is crude, and those within an ion's own shell, which colour many such crystals, are missing. If p, d or f levels of Pt form a band edge, spin–orbit coupling mixes them, which can brighten a weak or forbidden transition, though not one that parity forbids, and can shrink the spread between polarisations.", "Spin–orbit coupling, which is left out, widens the band gap by an estimated 0.08 eV, and may move the onsets by as much.", "The onsets share the error of HSE06's gap. In our tests on 44 magnetic insulators of 3d metals, HSE06 missed the measured gap, mostly an edge of absorption, by 0.7 eV on average, and was usually too wide.", "The remaining notes are on the crystal's structure and ground state.", "In our tests on oxides of divalent Mn or Ni, the gap in r²SCAN with a U was mostly too narrow, by up to 1.8 eV.", "r²SCAN+U can choose the wrong magnetic order, or give one to a crystal that really has none."], "values": {"refractive_index_at_long_wavelengths": 2.13, "electronic_permittivity": 4.56, "refractive_index_at_589_nm": 2.21, "refractive_index_at_589_nm_by_polarisation": {"at 30° from c": 2.05, "along b": 2.28, "at 11° from a": 2.3}, "birefringence_at_long_wavelengths": 0.22, "birefringence_at_589_nm": 0.251, "abbe_number": null, "onset_of_direct_absorption_at_1_per_μm_eV": 3.13, "onset_above_band_gap_eV": 0.58, "onset_of_direct_absorption_at_10_per_μm_eV": 4.12, "direct_absorption_at_589_nm_per_μm": 0, "efficiency_of_an_ideal_solar_cell_0.5_μm_thick_by_direct_absorption_percent": 2.6}, "structure": {"cell": {"a": 5.363, "b": 3.091, "c": 5.487, "beta": 109.02}, "sites": [["Na", "1a", 0, 0, 0], ["Na", "1e", 0.5, 0.5, 0], ["Ni", "1f", 0, 0.5, 0.5], ["Pt", "1g", 0.5, 0, 0.5], ["O", "2m", 0.2407, 0, 0.7043], ["O", "2n", 0.2776, 0.5, 0.2999]], "relaxed_in": "r²SCAN+U (U = 2.4 eV on Ni)", "starting_structure": "a calculated one from the Alexandria database"}, "ground_state": {"method": "r²SCAN+U", "program": "dft", "energy_above_hull_meV_per_atom": 0, "magnetic_order": "antiferromagnetic"}, "notes_on_the_results": {"notes": ["Every transition is moved up by 1.14 eV, which makes the least direct gap 2.59 eV, as in HSE06. The band gap in HSE06 is 2.55 eV, and without phonons nothing is absorbed between the two.", "The transition across r²SCAN+U's least direct gap is weak: its Kane energy 2|p|²/m is 0.01 eV, as a mean over polarisations. The first transition at that point whose mean Kane energy is 1 eV or more lies 2.84 eV higher.", "Direct absorption that is under 1 per μm, but can still matter in a thick piece, begins at the least direct gap of 2.59 eV.", "Some polarisation reaches 1 per μm at 3.11 eV, and at 3.64 eV all of them do, a spread of 0.53 eV. The first polarisation lies perpendicular to the ab plane and the last at 9° from c, 8° apart. In between, the strongest absorption falls back to 0.98 per μm, at 3.48 eV.", "Up to 10 eV, the mean ε₂, smoothed by 0.1 eV, has peaks of 5.7 at 6.6 eV and 6.6 at 7.2 eV.", "The mean index rises by 0.0643 from 656 to 486 nm, for an Abbe number of 18.9, which doesn't count, since the crystal absorbs at or near those wavelengths.", "Sunlight (AM1.5G) offers 5.6 mA/cm² above the band gap of 2.55 eV, of which a film 500 nm thick on a mirror, with no reflection at its front, absorbs 1.3. With only the radiative loss of a perfect absorber with that gap, a film's efficiency would be 2.6%."]}, "run_times": {"this_property": ["HSE06 single point with band energies (16 atoms, 40 k-points, bands at 6 k-points, spin-polarised): 74 s on 16 vCPUs (Intel Xeon).", "r²SCAN+U single point with independent-particle optics (16 atoms, 216 k-points, 140 bands, k·p interpolation between the k-points, spin-polarised): 70 s on 16 vCPUs (Intel Xeon).", "r²SCAN+U single point with independent-particle optics (16 atoms, 216 k-points, 1 k-point for the optics, 41 empty bands, spin-polarised): 66 s on 16 vCPUs (Intel Xeon).", "Together these used 56 vCPU-minutes."]}}